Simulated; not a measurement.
{"formula": "RbCuMnS3", "space_group": "P2_1/m", "property": "orbital make-up of the electronic states", "method": {"name": "r²SCAN, with Löwdin's projections of the states", "program": "our DFT code", "known_error": "In our tests on 61 crystals, our DFT code and VASP agreed within 0.05 eV on a centre and 1 point on a share nine times in ten, but another choice of orbitals often changes a share by 10 to 60% of itself, and typically moves a centre by 0.1 eV, or by 0.3 for an early metal's d and 0.7 for a metal's p."}, "notes": ["Our DFT code projects the states on free atoms' orbitals, made orthogonal by Löwdin's method, and our own script averages over energy, so counts and shares are approximate.", "A shell's centre is the mean energy of the middle 80% of its filled states, over all its element's atoms, and its marks are the means around their 10% and 90% points. Its count includes its share of the bonds, so a formally empty shell has one too.", "Energies are from the Fermi level, and states are counted down to −12 eV, or −17 for Rb 4p and S 3p. A shell may have gaps between its marks, so its centre is a mean and needn't be a level. Weight in a distant band can pull a mark far out, and the centre too.", "Densities of states are of both spins, and are converged to about 5%, except beside narrow peaks and in dips. Those at the Fermi level are averaged over about 0.1 eV, so beside a steep edge they take in its tail.", "The empty d shell of Rb isn't projected on, though those of Ca, Sr and Ba are. So the other atoms' figures take in part of that weight, and can read up to about a fifth higher than they would beside one of those three.", "The rest of the states lies in shells that aren't named, such as most elements' outer s, or in no orbital, as between the atoms. Most metals' empty p shells aren't projected on, so their neighbours' counts and shares take in part of that weight.", "These states are calculated without spin–orbit coupling, which would split Rb 4p.", "The remaining notes are on the crystal's structure and ground state.", "Without a U, r²SCAN can turn an insulating sulfide or selenide with moments into a metal, as r²SCAN did GaV₄S₈ in our tests, though most such metals had no gap in HSE06 either.", "r²SCAN can give a metal moments that are too large, or that the real one lacks, and can choose the wrong order."], "caution": "The crystal's structure or ground state is in some doubt; see the notes after the results.", "structure": {"cell": {"a": 8.383, "b": 3.641, "c": 9.189, "beta": 113.79}, "sites": [["Rb", "2e", 0.2322, 0.25, 0.2647], ["Cu", "2e", 0.0767, 0.25, 0.5996], ["Mn", "2e", 0.6754, 0.25, 0.149], ["S", "2e", 0.1391, 0.25, 0.8636], ["S", "2e", 0.5213, 0.25, 0.8672], ["S", "2e", 0.7724, 0.25, 0.4311]], "relaxed_in": "r²SCAN", "starting_structure": "a calculated one from the Alexandria database"}, "values": {"filled_shells": {"Rb 4p": {"electrons_per_atom": 6.0, "centre_eV": -11.57, "lower_mark_eV": -12.0, "upper_mark_eV": -11.4}, "Cu 3d": {"electrons_per_atom": 9.6, "centre_eV": -2.62, "lower_mark_eV": -4.4, "upper_mark_eV": -1.0}, "Mn 3d": {"electrons_per_atom": 5.3, "centre_eV": -3.89, "lower_mark_eV": -5.4, "upper_mark_eV": -2.1}, "S 3p": {"electrons_per_atom": 4.8, "centre_eV": -3.55, "lower_mark_eV": -5.6, "upper_mark_eV": -1.0}}, "states_at_the_fermi_level_per_eV_per_atom": 0.31, "mean_states_per_eV_per_atom_in_ranges_from_the_fermi_level": {"−1.5 to 0 eV": 0.55, "−0.3 to 0 eV": 0.21, "0 to 0.3 eV": 0.4, "0 to 1.5 eV": 0.49}, "shares_at_the_fermi_level_percent": {"S 3p": 57, "Mn 3d": 26, "Cu 3d": 11, "the rest": 7}, "states_at_the_fermi_level_per_eV_per_atom_of_its_element": {"Cu 3d": 0.2, "Mn 3d": 0.47, "S 3p": 0.35}}, "ground_state": {"method": "r²SCAN", "program": "our DFT code", "energy_above_hull_meV_per_atom": 27, "magnetic_order": "ferromagnetic", "kind_of_order_is_decided_in_this_method": false}, "notes_on_the_results": {"notes": ["Within 1.5 eV of the Fermi level the density of states, per eV and atom and averaged over about 0.1 eV, is highest (1.04) at −1.00 eV. Within 1.5 eV of the Fermi level it is lowest (0.19) at −0.20 eV.", "The remaining notes are on the crystal's structure and ground state.", "The magnetic order is undecided, since the lowest states are too close to rank with confidence."]}, "run_times": {"this_property": ["Our DFT code, r²SCAN single point with density of states (12 atoms, 250 k-points, 1,296-point k-mesh for the density of states, spin-polarised): 2.3 min on 16 vCPUs (Intel Xeon)."]}}